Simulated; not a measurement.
{"formula": "Sc2V4Si5", "space_group": "Ibam", "property": "electric field gradients and quadrupole couplings", "method": {"name": "r²SCAN", "program": "dft", "known_error": "In our tests on 74 crystals, none a known magnet or with a U, 83 quadrupole couplings lay typically 10% from the measured ones, but small ones can be far off, and in four salts with nearly degenerate d orbitals Fe's Mössbauer splittings were mostly 1.6 to 3 times too large."}, "notes": ["The gradients are for atoms at rest. Vzz is the tensor's principal value of largest size. A coupling is the size of eQVzz/h, for the isotope's tabulated quadrupole moment Q (Stone, IAEA, INDC(NDS)-0833, 2021). A site's number counts its element's sites in the structure's order.", "The gradients are those of the magnetic state, whose order, uneven filling of the orbitals or slight distortion can give a site a gradient or an asymmetry that the structure's symmetry forbids. Where it makes a site's atoms differ, the largest is given. An NQR line leaves out the hyperfine field of that order, which would split it.", "The remaining notes are on the crystal's structure and ground state.", "r²SCAN can give a metal moments that are too large, or that the real one lacks, and can choose the wrong order."], "caution": "Some of these results are doubtful; see the notes after them.", "values": {"sites": {"Sc": {"Vzz_1e21_V_per_m2": -0.72, "asymmetry": 0.66, "isotope": "45Sc", "quadrupole_coupling_size_MHz": 3.86, "highest_NQR_line_MHz": 0.789}, "V1": {"Vzz_1e21_V_per_m2": -4.52, "asymmetry": 0.66, "Vzz_axis": "towards a neighbouring V", "isotope": "51V", "quadrupole_coupling_size_MHz": 5.68, "highest_NQR_line_MHz": 1.16}, "V2": {"Vzz_1e21_V_per_m2": -3.78, "asymmetry": 0.75, "Vzz_axis": "at 31° to its shortest bond (to Si)", "isotope": "51V", "quadrupole_coupling_size_MHz": 4.75, "highest_NQR_line_MHz": 0.958}, "Si1": {"Vzz_1e21_V_per_m2": 3.54, "asymmetry": 0.46}, "Si2": {"Vzz_1e21_V_per_m2": -4.49, "asymmetry": 0.81}, "Si3": {"Vzz_1e21_V_per_m2": 3.1, "asymmetry": 0.93}}}, "structure": {"cell": {"a": 7.73, "b": 16.383, "c": 4.991}, "sites": [["Sc", "8j", 0.1194, 0.142, 0], ["V", "8g", 0, 0.3117, 0.25], ["V", "8j", 0.2447, 0.4384, 0], ["Si", "4a", 0, 0, 0.25], ["Si", "8j", 0.0799, 0.5637, 0], ["Si", "8j", 0.2053, 0.788, 0]], "relaxed_in": "r²SCAN", "starting_structure": "a guess, made by putting other elements into another crystal's structure, and relaxing or resizing it with learned potentials"}, "ground_state": {"method": "r²SCAN", "program": "dft", "energy_above_hull_meV_per_atom": 14, "magnetic_order": "antiferromagnetic"}, "notes_on_the_results": {"notes": ["By Löwdin's projections, V1's d orbitals hold 4.06 electrons, and dxy + dx²−y² − (dxz + dyz)/2 − dz² is −0.10, with z along the axis of Vzz; V2's d orbitals hold 4.07 electrons, and dxy + dx²−y² − (dxz + dyz)/2 − dz² is −0.18, with z along the axis of Vzz. These counts move charge from anions to cations, so they compare only between sites with like neighbours, and to about 0.03 electron. A positive imbalance makes Vzz more positive, but uneven p orbitals, which aren't counted, often outweigh it.", "At Sc, Si1, Si2 and Si3, a coarser mesh of k-points may change the gradient by up to a quarter, or by 0.04 × 10²¹ V/m² where it is small.", "Where the asymmetry is near 1, Vzz's sign and axis say little."]}, "run_times": {"this_property": ["r²SCAN single point with electric field gradients, 2 runs (22 atoms, spin-polarised): 2.6 min (320 k-points) and 4.8 min (648 k-points) on 16 vCPUs (AMD EPYC).", "r²SCAN single point (22 atoms, 320 k-points, spin-polarised): 3.7 min on 16 vCPUs (AMD EPYC).", "Together these used 2.9 vCPU-hours."]}}